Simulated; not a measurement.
{"formula": "Zr4TiIn3", "space_group": "I4/mmm", "property": "electric field gradients and quadrupole couplings", "method": {"name": "r²SCAN", "program": "dft", "known_error": "In our tests on 74 crystals, none a known magnet or with a U, 83 quadrupole couplings lay typically 10% from the measured ones, but small ones can be far off, and in four salts with nearly degenerate d orbitals Fe's Mössbauer splittings were mostly 1.6 to 3 times too large."}, "notes": ["The gradients are for atoms at rest. Vzz is the tensor's principal value of largest size. A coupling is the size of eQVzz/h, for the isotope's tabulated quadrupole moment Q (Stone, IAEA, INDC(NDS)-0833, 2021). A site's number counts its element's sites in the structure's order.", "Spin–orbit coupling is left out, which can move the gradients at and beside In. In our tests it moved some heavy elements' by next to nothing, and Bi's in Bi₂Se₃ by over half.", "The remaining notes are on the crystal's structure and ground state.", "r²SCAN can give a metal moments that are too large, or that the real one lacks, and can choose the wrong order."], "caution": "Some of these results are doubtful; see the notes after them.", "values": {"sites": {"Zr": {"Vzz_1e21_V_per_m2": -2.78, "asymmetry": 0.56, "isotope": "91Zr", "quadrupole_coupling_size_MHz": 11.8, "highest_NQR_line_MHz": 3.36}, "Ti": {"Vzz_1e21_V_per_m2": -5.51, "asymmetry": 0.13, "isotope": "49Ti", "quadrupole_coupling_size_MHz": 32.9, "highest_NQR_line_MHz": 7.04}, "In1": {"Vzz_1e21_V_per_m2": -3.31, "asymmetry": 0.33, "Vzz_axis": "along c", "isotope": "115In", "quadrupole_coupling_size_MHz": 61.8, "highest_NQR_line_MHz": 10.2}, "In2": {"Vzz_1e21_V_per_m2": -14.5, "asymmetry": 0.01, "Vzz_axis": "along c", "isotope": "115In", "quadrupole_coupling_size_MHz": 270, "highest_NQR_line_MHz": 45.1}}}, "structure": {"cell": {"a": 4.389, "c": 17.957}, "sites": [["Zr", "8g", 0, 0.5, 0.1221], ["Ti", "2a", 0, 0, 0], ["In", "2b", 0, 0, 0.5], ["In", "4e", 0, 0, 0.2502]], "relaxed_in": "r²SCAN", "starting_structure": "a calculated one from the Alexandria database"}, "ground_state": {"method": "r²SCAN", "program": "dft", "energy_above_hull_meV_per_atom": 17, "magnetic_order": "antiferromagnetic"}, "notes_on_the_results": {"notes": ["By Löwdin's projections, In1's p orbital along the axis of Vzz holds 0.93 electrons, and the two across it 0.92 each on average; In2's p orbital along the axis of Vzz holds 0.97 electrons, and the two across it 0.72 each on average. These counts move charge from anions to cations, so they compare only between sites with like neighbours, and to about 0.03 electron. In our tests such counts followed large changes of a gradient, but not always those of about 10%.", "At Zr and Ti, a coarser mesh of k-points may change the gradient by up to a quarter, or by 0.04 × 10²¹ V/m² where it is small.", "The gradients are those of the magnetic state, whose order, uneven filling of the orbitals or slight distortion can give a site a gradient or an asymmetry that the structure's symmetry forbids. Where it makes a site's atoms differ, the largest is given. Vzz runs from −2.78 to −2.16 at Zr. An NQR line leaves out the hyperfine field of that order, which would split it."]}, "run_times": {"this_property": ["r²SCAN single point with electric field gradients, 2 runs (16 atoms, spin-polarised): 88 s (288 k-points) and 2.9 min (648 k-points) on 16 vCPUs (AMD EPYC).", "r²SCAN single point (16 atoms, 288 k-points, spin-polarised): 2.6 min on 16 vCPUs (AMD EPYC).", "Together these used 1.8 vCPU-hours."]}}